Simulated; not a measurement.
{"formula": "SrCu2Zn", "space_group": "R-3m", "property": "optical response and colour of a metal", "method": {"name": "r²SCAN", "program": "dft", "known_error": "In our tests on 21 metals, its reflectance near 633 nm missed the measured one by 4 percentage points in the median, but by 19 to 28 in copper, TiN and AuAl₂, and in an earlier test by 38 in VN."}, "notes": ["The spectrum is that of independent particles, without local fields or spin–orbit coupling. The free electrons' damping isn't calculated, but taken as 0.1 eV. The transitions between bands are smeared by 0.1 eV, and their lifetimes, which would smooth peaks and dips, are left out.", "A reflectance is a flat surface's at normal incidence, and the colour is that of its mirror reflection in daylight. They and ε are means over polarisations. The film is free-standing and has that mean ε, and the sunlight is AM1.5G. The sphere is far smaller than the wavelength, and a value for a range is a mean over photon energy.", "r²SCAN puts the filled d bands of Cu too high, so any transitions from them begin too low, in a true metal by some tenths of an eV.", "The lowest plasmon is taken as the first energy at which ε₁ rises through zero with an ε₂ under 2, or under 5 if that zero is sharp. The strongest peak of energy loss can lie far higher. Over 8 eV ε₁ often grazes zero, so the plasmon can be many eV wide, and another zero could have counted. Its energy hasn't been tested against measurement."], "values": {"unscreened_plasma_energy_of_free_electrons_eV": 6.14, "least_unscreened_plasma_energy_over_polarisations_eV": 3.5, "polarisation_of_plasmon_and_onset": "across c", "lowest_plasmon_eV": 8.15, "interband_onset_eV": null, "reflectance_percent": {"450 nm": 58, "550 nm": 67, "633 nm": 73, "650 nm": 73}, "permittivity_at_633_nm": {"ε1": -10, "ε2": 5.0}, "interband_ε2": {"0.5 eV": 72, "0.75 eV": 28, "1 eV": 25, "1.25 eV": 12, "1.5 eV": 7.1, "2 eV": 4.4, "3 eV": 4.2, "5 eV": 3.7}, "plasmonic_quality_−ε1/ε2_at_633_nm": 2.0, "colour_CIELAB": {"L*": 85, "a*": 3, "b*": 9, "C*": 9}, "sunlight_absorbed_by_an_opaque_piece_percent": 27, "daylight_through_a_10_nm_film_percent": 56, "width_of_hyperbolic_range_eV": 0.0, "absorption_of_a_small_sphere_in_water_um2_per_um3": {"400 to 700 nm": 35, "700 to 1350 nm": 4.6}, "mean_interband_ε2_from_800_to_2500_nm": 24}, "structure": {"cell": {"a": 4.247, "c": 15.821}, "sites": [["Sr", "3a", 0, 0, 0], ["Cu", "6c", 0, 0, 0.1887], ["Zn", "3b", 0, 0, 0.5]], "relaxed_in": "r²SCAN", "starting_structure": "a calculated one from the Open Quantum Materials Database"}, "ground_state": {"method": "r²SCAN", "program": "dft", "energy_above_hull_meV_per_atom": 0, "magnetic_order": "none"}, "notes_on_the_results": {"notes": ["The free electrons' plasma energy is 6.14 eV (7.1 across c and 3.5 along c). The plasmon is given for light polarised across c, where the crystal conducts best. That polarisation's ε₁ first rises through zero at 4.09 eV, but with an ε₂ of 3.6 that is too damped to count as a plasmon. With such a loss a zero counts only if its width is under a fifth of its energy, and this one's width is 1.12 eV. The lowest zero that is sharp, or has little loss, is the plasmon at 8.15 eV.", "Up to 8 eV, the mean ε₂ of the transitions between bands has local peaks of 5.2 at 2.7 eV and 6.4 at 4.4 eV. For light polarised across c, the ε₂ of the transitions between bands is already over 1 at 0.3 eV, the lowest energy that is looked at, so no onset is given. A clear window, in which it stays under 1 just above the plasmon, is looked for only where the plasmon lies under 5 eV.", "At 633 nm, by axis, ε is −15 + 3.9i across c and −1.1 + 7.4i along c. Depending on the polarisation, it reflects 89% across c and 41% along c, a contrast of 48 points.", "Between 0.5 and 5 eV, a small sphere of it in water absorbs with its most prominent peak at 3.30 eV, where its cross-section for each volume is 91 μm² per μm³ and ε is −3.2 + 3.0i for the polarisation that absorbs most. By 5 eV that cross-section has risen further, to 113. The sphere's plasmon needs ε₁ near −3.5 and a small ε₂.", "From 3.13 eV to 4.08 eV, ε₁ is negative for one polarisation and positive for another, and that is the widest of several such stretches. But to count as hyperbolic it has to be larger in size than ε₂ in both, and no such range is 0.05 eV wide. Within that stretch it comes nearest at 3.69 eV, where ε is −1.5 + 3.1i across c and 2.1 + 4.4i along c."]}, "run_times": {"this_property": ["r²SCAN single point with independent-particle optics (4 atoms, 700 k-points, 30 empty bands, k·p interpolation between the k-points): 13 min on 4 vCPUs (AMD EPYC)."]}}